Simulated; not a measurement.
{"reaction": "Te(SiH3)Cl → TeCl + SiH3", "what": "Loss of SiH3 from chloro(silyl)tellurium as a radical, in the gas", "ligands": {"SiH3": "silyl"}, "about": "Each species is calculated as one uncharged molecule in vacuum, in its lowest form found, whatever its form in a real solid, liquid or vapour. Molecules are chosen to fill series, and some have never been made.", "series": ["Loss of SiH3 from M(SiH3)Cl as a radical, in the gas", "Loss of X from TeClX as a radical, in the gas", "Loss of SiH3 from Te(SiH3)Z as a radical, in the gas"], "method": {"program": "The DFT code, in Gaussian basis sets, with all electrons and scalar relativity (X2C).", "structures": "Shapes, conformers and spins were searched with the learned potential OrbMol-v2. The lowest few of each spin were then relaxed in PBE0-D3(BJ), which also gave the harmonic vibrations. That used x2c-TZVPPall on C and H, and the energies' basis on other atoms.", "energies": "Single points on those structures, each with a search for lower electronic states, in x2c-TZVPPall (quadruple zeta from K on) with added diffuse functions, and with no counterpoise correction. Open shells are unrestricted, and so is a singlet where that lowers it. Each species has the spin that is lowest in ωB97M-V, which is the main method. ωB97M(2) is a double hybrid.", "CCSD(T)": "On restricted Hartree–Fock orbitals, in x2c-TZVPPall, plus MP2's change on going to x2c-QZVPPall with added diffuse functions. Hf to Hg instead have cc-pwCVTZ-PP and cc-pwCVQZ-PP, with core potentials. The valence is correlated, with any shells just under it, and the rest is frozen. It isn't extrapolated to a complete basis.", "thermal_terms": "An ideal gas at 1 bar, of rigid rotors with PBE0-D3(BJ)'s unscaled harmonic vibrations. The entropy of modes under about 100 cm⁻¹ is damped by Grimme's formula. Only one conformer counts, so entropies and free energies of floppy molecules are rough. All the methods share these terms, and the spin–orbit shift.", "charges_and_bond_orders": "Intrinsic charges and spin populations come from the DFT code's own form of intrinsic atomic orbitals, and bond orders are Wiberg–Mayer indices in similar orbitals.", "spin_orbit_coupling": "Its shift is that of self-consistent two-component PBE0, in a triple-zeta basis with spin–orbit core potentials on heavy atoms. A light degenerate radical has its first-order lowering instead, and a free F, Cl or Br atom has its hydride's shift plus that lowering (an atom's from the DFT code's built-in PBE atom)."}, "check_against_measurements": "On 36 measured main-group bond enthalpies (nearly all to H, halogens or alkyls, and none of them to Ga or In), ωB97M-V is off by a mean of 10 kJ/mol (3.1%), and passes the marks that were set beforehand. Its changes between like molecules are 18% off, and 40 of the 40 clear ones have the right sign. The other methods' mean errors are PBE0-D3(BJ) 4.7% on 39, r²SCAN-D4 5.4% on 39, ωB97M(2) 3.3%, CCSD(T) 3.3% on 38. Cases that the two ωB97M functionals were probably fitted to don't count for those.", "check_of_the_search": "Of 139 random reactions that were searched again, with 2.5 times the effort and other random starts, 0 of 263 species and 2 of 32 saddles came out over 4 kJ/mol lower. The largest fall in a barrier was 41 kJ/mol (13%). The reaction enthalpies moved by a mean of 0.1 kJ/mol (0.04%). That leaves out 1 whose repeat hadn't ended.", "doubts": ["TeCl has a degenerate ground state, whose spin–orbit lowering (about 22 kJ/mol to first order) is treated only roughly, and may be missed in part or wholly. Every method shares that error."], "products_less_reactants": {"enthalpy_at_298_K_kJ_per_mol": {"ωB97M-V": 245.1, "PBE0-D3(BJ)": 243.4, "r²SCAN-D4": 232.1, "ωB97M(2)": 251.0, "CCSD(T)": 246.0}, "agreement": "The 5 values agree on its sign. They span 19 kJ/mol, or 8% of ωB97M-V's.", "its_parts_kJ_per_mol": {"ωB97M-V electronic energy": 278.6, "spin–orbit shift": -25.8, "PBE0-D3(BJ) zero-point energy": -10.5, "heating to 298 K": 2.8}, "PBE0-D3(BJ)_entropy_at_298_K_J_per_mol_K": 138, "ωB97M-V_Gibbs_energy_at_1_bar_kJ_per_mol": {"298 K": 204, "500 K": 175, "700 K": 147}, "D3(BJ)_dispersion's_part_of_PBE0's_value_kJ_per_mol": 8.3}, "the_broken_bond_in_PBE0-D3(BJ)": {"ligand": "SiH3", "distances_Å": {"Te–Si": 2.498}, "bond_order": 1.02, "relaxed_force_constant_N_per_m": 161, "ligand's_intrinsic_charge_e": 0.11, "ligand's_Bader_charge_e": 0.49, "electronic_energy_to_part_the_unrelaxed_fragments_kJ_per_mol": 277, "their_relaxation_afterwards_kJ_per_mol": {"the rest": -1, "the ligand": 0}}, "ceilings_on_the_rate": {"method": "A rough ceiling, as no path was searched: the equilibrium constant, times the rate at which the two products would rejoin if every collision of hard spheres 5 Å across did so, and at most kT/h. A barrier to rejoining, a change of spin or the need to line up makes the real rate lower, perhaps by powers of ten. It's the forward rate alone, in the high-pressure limit, so a small molecule at a reactor's pressure can be far slower, and a surface far faster. The rates aren't checked against measurements, and an error of 10 kJ/mol changes one 8-fold at 300 °C. The methods share their entropies, whose error can be tenfold too, and isn't in the spread.", "200 °C": {"log10_of_the_rate_per_s": {"ωB97M-V": -9.9, "PBE0-D3(BJ)": -9.7, "r²SCAN-D4": -8.5, "ωB97M(2)": -10.6, "CCSD(T)": -10.0}, "spread_across_methods_in_powers_of_ten": 2.1, "in_ωB97M-V": {"set_by": "the products' parting", "ΔH_kJ_per_mol": 244, "log10_of_the_prefactor_of_exp(−ΔH/RT)_per_s": 17.0}}, "300 °C": {"log10_of_the_rate_per_s": {"ωB97M-V": -5.2, "PBE0-D3(BJ)": -5.1, "r²SCAN-D4": -4.0, "ωB97M(2)": -5.8, "CCSD(T)": -5.3}, "spread_across_methods_in_powers_of_ten": 1.7, "in_ωB97M-V": {"set_by": "the products' parting", "ΔH_kJ_per_mol": 243, "log10_of_the_prefactor_of_exp(−ΔH/RT)_per_s": 17.0}}, "400 °C": {"log10_of_the_rate_per_s": {"ωB97M-V": -1.9, "PBE0-D3(BJ)": -1.8, "r²SCAN-D4": -0.9, "ωB97M(2)": -2.4, "CCSD(T)": -2.0}, "spread_across_methods_in_powers_of_ten": 1.5, "in_ωB97M-V": {"set_by": "the products' parting", "ΔH_kJ_per_mol": 242, "log10_of_the_prefactor_of_exp(−ΔH/RT)_per_s": 16.9}}}, "species": [{"species": "Te(SiH3)Cl", "name": "chloro(silyl)tellurium", "formula": "H3ClSiTe", "spin": "singlet", "starts_relaxed": {"by the learned potential": 24, "by DFT, until clearly higher": 3}, "in_PBE0-D3(BJ)": {"bonds_to_the_centre": [{"ligand": "SiH3", "count": 1, "distances_Å": {"Te–Si": 2.498}, "bond_order": 1.02, "relaxed_force_constant_N_per_m": 161, "ligand's_intrinsic_charge_e": 0.11}, {"ligand": "Cl", "count": 1, "distances_Å": {"Te–Cl": 2.345}, "bond_order": 0.88, "relaxed_force_constant_N_per_m": 227, "ligand's_intrinsic_charge_e": -0.32}], "angles_degrees": {"Cl–Te–Si": [94]}, "centre's_charge_e": {"intrinsic": 0.21, "Bader": -0.02}, "dipole_moment_D": 2.0, "highest_filled_level_eV": -6.59, "orbital_gap_eV": 3.99, "zero_point_energy_kJ_per_mol": 68.2, "entropy_at_298_K_J_per_mol_K": 332, "strongest_harmonic_infrared_bands_[cm⁻¹,km/mol]": [[863, 333], [912, 36], [945, 45], [2217, 64], [2243, 118]], "atoms_Å": "Te 0.000 0.000 0.000; Si -0.875 0.169 -2.334; H -1.530 1.501 -2.374; H 0.239 0.102 -3.308; H -1.857 -0.907 -2.598; Cl 0.918 -2.133 -0.331"}}, {"species": "TeCl", "name": "tellurium monochloride", "formula": "ClTe", "spin": "doublet", "⟨S²⟩_in_ωB97M-V": 0.753, "starts_relaxed": {"by the learned potential": 8, "by DFT, until clearly higher": 1}, "in_PBE0-D3(BJ)": {"bonds_to_the_centre": [{"ligand": "Cl", "count": 1, "distances_Å": {"Te–Cl": 2.31}, "bond_order": 1.04, "relaxed_force_constant_N_per_m": 254, "ligand's_intrinsic_charge_e": -0.27}], "centre's_charge_e": {"intrinsic": 0.27, "Bader": 0.44}, "centre's_intrinsic_spin_population": 0.92, "dipole_moment_D": 1.35, "highest_filled_level_eV": -6.43, "orbital_gap_eV": 2.1, "zero_point_energy_kJ_per_mol": 2.4, "entropy_at_298_K_J_per_mol_K": 253, "strongest_harmonic_infrared_bands_[cm⁻¹,km/mol]": [[394, 27]], "atoms_Å": "Te 0.000 0.000 0.000; Cl -0.025 -2.109 0.943"}}, {"species": "SiH3", "name": "silyl radical", "formula": "H3Si", "smiles": "[SiH3]", "spin": "doublet", "⟨S²⟩_in_ωB97M-V": 0.751}], "run_times": ["search over shapes, conformers and spins, with the learned potential OrbMol-v2, 3 runs (2 to 6 atoms): 8 to 22 s each on 4 vCPUs (AMD EPYC).", "PBE0-D3(BJ) relaxations and vibrations, in the DFT code, 3 runs (2 to 6 atoms): 9 to 211 s each on 4 vCPUs (AMD EPYC).", "single points in four functionals, with PBE0's charges and bond orders, in the DFT code, 3 runs (2 to 6 atoms): 11 to 69 s each on 4 vCPUs (AMD EPYC).", "PBE0 single points without and with spin–orbit coupling, in the DFT code, 3 runs (2 to 6 atoms): 4 to 13 s each on 4 vCPUs (AMD EPYC).", "CCSD(T) in a triple-zeta basis, and MP2 in a quadruple-zeta one, in the DFT code (6 atoms): 23 s on 8 vCPUs (Intel Xeon).", "CCSD(T) in a triple-zeta basis, and MP2 in a quadruple-zeta one, in the DFT code, 2 runs (2 to 4 atoms): 4 to 16 s each on 4 vCPUs (AMD EPYC).", "PBE0-D3(BJ) single points of the two unrelaxed fragments, in the DFT code (2 atoms): 8 s on 4 vCPUs (AMD EPYC)."]}